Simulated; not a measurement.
{"material": "GaSe-type Ga₂SSe (Se–Ga–Ga–S from the bottom) on GaSe, parallel", "series": ["One layer on GaSe, parallel, on a common lattice: the upper layer changes", "GaSe-type Ga₂SSe (Se–Ga–Ga–S from the bottom) on one layer, parallel, on a common lattice: the lower layer changes"], "method": "Plane-wave PAW DFT in VASP, with static nuclei and a dipole correction, for a free-standing stack. It's relaxed in r²SCAN+rVV10 at 480 eV and 12×12 k-points, and again in each of rev-vdW-DF2, optB86b-vdW and LDA, on that method's own lattice. The layers are strained to one lattice, at which their tensions cancel, so there is no moiré. HSE06-D3(BJ) gives single points on the r²SCAN+rVV10 structures, at 350 eV and 9×9 k-points. Levels are generalised Kohn–Sham ones, on the mesh and the lines of symmetry, or for HSE06 on its mesh and at the main method's edges and valleys. Spin–orbit coupling is left out unless it's named, and starts with spin were tried in r²SCAN+rVV10. Each layer's type of structure is assumed, and it may never have been made in that form. The whole upper layer is shifted along the cell's long diagonal, and at each shift only its mean place in the plane is held. Each stacking keeps its symmetry, which in the hollows is threefold. Barriers and stresses are read from a Fourier series through those energies and slopes. Real bilayers switch by moving their walls, so the barrier gives no coercive field. The FFT grids are set by hand, so that compared runs share them, and VASP warns wherever one is under its accurate size.", "definitions": "In the eclipsed stacking the facing anions lie over each other, and the hollow ones are a third and two thirds of the cell's long diagonal from it. A stacking's letters are its planes' sites from the bottom, with capitals for the anions and a space between layers. Two layers are parallel if the sites run the same way from the first plane of each to its second. The binding energy is against the layers alone on the same lattice, per area of one interface, and a spacing is between the facing planes of atoms. The potential's step is the electrostatic potential in the vacuum above less that below, and so is positive where the dipole points up. An electron's vacuum level is that much higher below than above. The polarisation is the dipole per area, which is ε₀ times the step. The moved electrons are those that cross the middle of a gap as the layers are put together.", "known_errors": ["Against measurements, r²SCAN+rVV10's mean absolute error, as a share of their mean, is 16% for the steps of BN's and four dichalcogenides' parallel stacks of 2 to 6 layers (chiefly Wang et al., arXiv:2108.07659, and Cao et al., arXiv:2407.20303; 14 values, mostly too low; 18% in changes between like cases, with 13 of 16 the right way; mark met); 2.8% for a BN bilayer's steps up to 1.7 GPa (arXiv:2609.30491; 5 values, mostly too high; 13% in changes between like cases, with 10 of 10 the right way; mark met); 6% for the splittings at K between the layers of WSe₂ (2 values; 36% in changes between like cases, with 1 of 1 the right way; mark met); 7% for bilayers' shear modes (10 values, mostly too low; 29% in changes between like cases, with 4 of 4 the right way; mark met); 6% for their breathing modes (7 values, mostly too low; 48% in changes between like cases, with 5 of 5 the right way; mark met); 51% for a shear wall's width in WS₂ (Weston et al., arXiv:1911.12664, who don't define it; 1 value, too high; mark missed); 0.3% for hexagonal layers' lattice constants, against their bulk crystals' (11 values, mostly too high; 2.2% in changes between like cases, with 53 of 53 the right way; mark met); 1.6% for the distances between layers' middles, against their bulk crystals' (13 values, mostly too high; 3.4% in changes between like cases, with 67 of 67 the right way; mark met). The marks are our own, and were set beforehand.", "Barriers and binding energies weren't checked against measurements. In an early sample of these bilayers, the bridge's energy differs from the RPA's by 6% (40 cases, and 30% at worst) in r²SCAN+rVV10, and by 77% (40 cases, mostly above, and 124% at worst) in HSE06-D3(BJ). Neither the RPA nor HSE06-D3(BJ) has its own spacings, on which that energy depends steeply.", "The LDA has no long-range dispersion. Its binding energies in an early sample of bilayers differ from r²SCAN+rVV10's by 34% (144 cases, mostly below, and 50% at worst).", "In an early sample, Quantum ESPRESSO differs from VASP by 7% (47 cases, mostly below, and at worst −9.9 against +1.9 mV) in the step, and 11% (56 cases, mostly below, and 18% at worst) in the bridge's energy. Each such percentage is the sum of the differences' sizes over the sum of the values'. A later case can differ by more than the sample's worst.", "A Janus layer's own step differs between the codes through Quantum ESPRESSO's potentials, which were made for PBE. In one MoSSe layer its step is 11% under VASP's with PseudoDojo's and 5% over with SG15's, while harder potentials move VASP's by under 2%.", "Band edges and gaps weren't checked against measurements. These methods' gaps, HSE06's included, are usually under a free layer's quasiparticle gap."], "layers_from_the_bottom": [{"layer": "GaSe", "structure": "of GaSe's type", "r²SCAN+rVV10": {"own_lattice_constant_A": 3.751, "strain_percent": -1.19, "size_of_its_own_step_V": 0.0}}, {"layer": "GaSe-type Ga₂SSe (Se–Ga–Ga–S from the bottom)", "structure": "of GaSe's type", "r²SCAN+rVV10": {"own_lattice_constant_A": 3.664, "strain_percent": 1.15, "size_of_its_own_step_V": 0.219}}], "symmetry": "The two hollow stackings aren't related by symmetry, so they can differ in energy, and their dipoles needn't be opposite.", "lattice_constant_A": {"r²SCAN+rVV10": 3.706, "rev-vdW-DF2": 3.736, "optB86b-vdW": 3.727, "LDA": 3.662}, "binding_energy_in_the_lower_hollow_meV_per_A2": {"r²SCAN+rVV10": 14.97, "LDA": 8.88}, "stackings": {"first hollow": {"sites": "AbbA BccB", "spacing_A": {"r²SCAN+rVV10": 3.321, "rev-vdW-DF2": 3.235, "optB86b-vdW": 3.234, "LDA": 3.124}, "potential's_step_mV": {"r²SCAN+rVV10": -240.0, "rev-vdW-DF2": -290.7, "optB86b-vdW": -288.3, "LDA": -253.7, "HSE06-D3(BJ)": -232.5}, "upward_force_left_on_the_upper_layer_eV_per_A_per_cell": {"HSE06-D3(BJ)": -0.084}, "electrons_moved_up_1e12_per_cm2": {"r²SCAN+rVV10": [0.68]}, "shear_mode_of_rigid_layers_per_cm": {"r²SCAN+rVV10": 13.2, "optB86b-vdW": 13.6, "LDA": 14.2}, "breathing_mode_of_rigid_layers_per_cm": {"r²SCAN+rVV10": 25.4, "rev-vdW-DF2": 25.7, "optB86b-vdW": 25.9, "LDA": 25.6}, "gap_eV": {"r²SCAN+rVV10": 2.132, "rev-vdW-DF2": 1.481, "rev-vdW-DF2 with spin–orbit coupling": 1.455, "optB86b-vdW": 1.564, "LDA": 1.67, "HSE06": 2.574}, "valence_and_conduction_edges_against_the_vacuum_above_eV": {"r²SCAN+rVV10": [-6.024, -3.892], "rev-vdW-DF2": [-6.0, -4.52], "rev-vdW-DF2 with spin–orbit coupling": [-5.973, -4.518], "optB86b-vdW": [-5.969, -4.404], "LDA": [-5.905, -4.234], "HSE06": [-6.279, -3.705]}, "their_places": {"r²SCAN+rVV10": ["0.17 of the way from Γ to K, with 46% and 54% on the layers from the bottom", "Γ, with 22% and 78% on the layers from the bottom"], "rev-vdW-DF2 with spin–orbit coupling": ["0.17 of the way from Γ to K, with 46% and 54% on the layers from the bottom", "Γ, with 31% and 69% on the layers from the bottom"], "HSE06": ["0.17 of the way from Γ to K, with 48% and 52% on the layers from the bottom", "Γ, with 22% and 78% on the layers from the bottom"]}}, "second hollow": {"sites": "AbbA CaaC", "energy_over_the_first_hollow_meV_per_cell": {"r²SCAN+rVV10": -0.27, "rev-vdW-DF2": -0.39, "optB86b-vdW": -0.38, "LDA": -0.51, "HSE06-D3(BJ)": -0.36}, "spacing_A": {"r²SCAN+rVV10": 3.32, "rev-vdW-DF2": 3.232, "optB86b-vdW": 3.232, "LDA": 3.122}, "potential's_step_mV": {"r²SCAN+rVV10": -204.4, "rev-vdW-DF2": -241.0, "optB86b-vdW": -240.3, "LDA": -193.0, "HSE06-D3(BJ)": -200.1}, "upward_force_left_on_the_upper_layer_eV_per_A_per_cell": {"HSE06-D3(BJ)": -0.084}, "electrons_moved_up_1e12_per_cm2": {"r²SCAN+rVV10": [-0.58]}, "shear_mode_of_rigid_layers_per_cm": {"r²SCAN+rVV10": 13.3, "optB86b-vdW": 13.7, "LDA": 14.3}, "breathing_mode_of_rigid_layers_per_cm": {"r²SCAN+rVV10": 25.4, "rev-vdW-DF2": 25.7, "optB86b-vdW": 25.9, "LDA": 25.7}, "gap_eV": {"r²SCAN+rVV10": 2.128, "rev-vdW-DF2": 1.478, "rev-vdW-DF2 with spin–orbit coupling": 1.454, "optB86b-vdW": 1.561, "LDA": 1.665, "HSE06": 2.57}, "valence_and_conduction_edges_against_the_vacuum_above_eV": {"r²SCAN+rVV10": [-6.006, -3.879], "rev-vdW-DF2": [-5.976, -4.498], "rev-vdW-DF2 with spin–orbit coupling": [-5.95, -4.496], "optB86b-vdW": [-5.945, -4.384], "LDA": [-5.875, -4.211], "HSE06": [-6.263, -3.693]}, "their_places": {"r²SCAN+rVV10": ["0.17 of the way from Γ to K, with 49% and 51% on the layers from the bottom", "Γ, with 21% and 79% on the layers from the bottom"], "rev-vdW-DF2 with spin–orbit coupling": ["0.17 of the way from Γ to K, with 49% and 51% on the layers from the bottom", "Γ, with 30% and 70% on the layers from the bottom"], "HSE06": ["0.17 of the way from Γ to K, with 50% and 50% on the layers from the bottom", "Γ, with 21% and 79% on the layers from the bottom"]}}, "bridge": {"sites": "midway between the hollows", "energy_over_the_first_hollow_meV_per_cell": {"r²SCAN+rVV10": 12.74, "LDA": 13.32, "HSE06-D3(BJ)": 20.34}, "spacing_A": {"r²SCAN+rVV10": 3.435, "LDA": 3.259}, "potential's_step_mV": {"r²SCAN+rVV10": -221.1, "LDA": -223.4, "HSE06-D3(BJ)": -215.3}, "upward_force_left_on_the_upper_layer_eV_per_A_per_cell": {"HSE06-D3(BJ)": -0.083}}, "eclipsed": {"sites": "AbbA AbbA", "energy_over_the_first_hollow_meV_per_cell": {"r²SCAN+rVV10": 63.28, "LDA": 54.49, "HSE06-D3(BJ)": 101.69}, "spacing_A": {"r²SCAN+rVV10": 3.951, "rev-vdW-DF2": 3.86, "optB86b-vdW": 3.85, "LDA": 3.828}, "potential's_step_mV": {"r²SCAN+rVV10": -220.7, "rev-vdW-DF2": -265.4, "optB86b-vdW": -264.1, "LDA": -222.2, "HSE06-D3(BJ)": -215.4}, "upward_force_left_on_the_upper_layer_eV_per_A_per_cell": {"HSE06-D3(BJ)": -0.076}}}, "sliding_between_the_hollows": {"change_in_the_step_from_the_first_to_the_second_mV": {"r²SCAN+rVV10": 35.6, "rev-vdW-DF2": 49.7, "optB86b-vdW": 48.0, "LDA": 60.6, "HSE06-D3(BJ)": 32.4}, "half_the_change_in_polarisation_pC_per_m": {"r²SCAN+rVV10": 0.157, "rev-vdW-DF2": 0.22, "optB86b-vdW": 0.212, "LDA": 0.268, "HSE06-D3(BJ)": 0.143}, "methods_agree_on_that_change's_sign": "yes", "methods_agree_on_the_lower_hollow": "too small to tell in some", "barrier_from_the_lower_hollow_meV_per_cell": {"r²SCAN+rVV10": 13.01, "LDA": 13.82}, "barrier_from_the_lower_hollow_meV_per_A2": {"r²SCAN+rVV10": 1.093, "LDA": 1.19}, "barrier_from_the_higher_hollow_meV_per_cell": {"r²SCAN+rVV10": 12.74, "LDA": 13.32}, "largest_shear_stress_out_of_the_lower_hollow_MPa": {"r²SCAN+rVV10": 257.0, "LDA": 286.0}}, "r²SCAN+rVV10_along_the_long_diagonal": {"shift_from_the_eclipsed_stacking_A": [0.0, 1.07, 2.14, 2.675, 3.21, 3.745, 4.28, 5.35], "energy_meV_per_cell": [63.28, 39.16, 0.0, 7.23, 12.74, 7.05, -0.27, 39.12], "spacing_A": [3.951, 3.68, 3.321, 3.381, 3.435, 3.38, 3.32, 3.678], "potential's_step_mV": [-220.7, -224.8, -240.0, -233.4, -221.1, -210.7, -204.4, -218.8]}, "r²SCAN+rVV10_structure_in_the_second_hollow": {"cell_A": [[3.2098, -1.8532, 0.0], [3.2098, 1.8532, 0.0], [0.0, 0.0, 27.0]], "fractional_positions": {"Se": "0.0000 0.0000 0.2639; 0.0000 0.0000 0.4415; 0.6667 0.6667 0.5645", "Ga": "0.3333 0.3333 0.3077; 0.3333 0.3333 0.3977; 0.0000 0.0000 0.6083; 0.0000 0.0000 0.6985", "S": "0.6667 0.6667 0.7361"}}, "run_times": ["r²SCAN+rVV10 relaxation in VASP, 8 runs (4 atoms): 154 to 804 s each on 8 vCPUs (AMD EPYC, Intel Xeon).", "r²SCAN+rVV10 relaxation in VASP, 7 runs (4 to 8 atoms): 359 to 980 s each on 16 vCPUs (AMD EPYC, Intel Xeon).", "r²SCAN+rVV10 relaxation in VASP, 6 runs (8 atoms): 603 to 1,675 s each on 32 vCPUs (AMD EPYC, Intel Xeon).", "r²SCAN+rVV10 single point and bands in VASP, 2 runs (8 atoms): 297 to 477 s each on 32 vCPUs (AMD EPYC).", "r²SCAN+rVV10 single points in VASP, 2 runs (8 atoms): 746 to 1,691 s each on 16 vCPUs (AMD EPYC).", "rev-vdW-DF2 relaxation in VASP, 13 runs (4 to 8 atoms): 55 to 949 s each on 8 vCPUs (AMD EPYC, Intel Xeon).", "rev-vdW-DF2 relaxation in VASP, 5 runs (8 atoms): 343 to 725 s each on 16 vCPUs (AMD EPYC, Intel Xeon).", "rev-vdW-DF2 single point and bands in VASP, 2 runs (8 atoms): 223 to 274 s each on 16 vCPUs (AMD EPYC, Intel Xeon).", "rev-vdW-DF2 single point and bands with spin–orbit coupling in VASP, 2 runs (8 atoms): 971 to 1,218 s each on 32 vCPUs (AMD EPYC, Intel Xeon).", "rev-vdW-DF2 single points in VASP, 2 runs (8 atoms): 659 to 950 s each on 8 vCPUs (AMD EPYC, Intel Xeon).", "optB86b-vdW relaxation in VASP, 13 runs (4 to 8 atoms): 110 to 545 s each on 8 vCPUs (AMD EPYC, Intel Xeon).", "optB86b-vdW relaxation in VASP, 5 runs (8 atoms): 275 to 477 s each on 16 vCPUs (AMD EPYC).", "optB86b-vdW single point and bands in VASP, 2 runs (8 atoms): 160 to 309 s each on 16 vCPUs (AMD EPYC).", "optB86b-vdW single points in VASP, 2 runs (8 atoms): 706 to 761 s each on 8 vCPUs (AMD EPYC).", "LDA relaxation in VASP, 13 runs (4 to 8 atoms): 32 to 328 s each on 8 vCPUs (AMD EPYC, Intel Xeon).", "LDA relaxation in VASP, 5 runs (8 atoms): 199 to 590 s each on 16 vCPUs (AMD EPYC, Intel Xeon).", "LDA single point and bands in VASP, 2 runs (8 atoms): 231 to 329 s each on 16 vCPUs (AMD EPYC).", "LDA single points in VASP, 2 runs (8 atoms): 574 to 1,124 s each on 8 vCPUs (AMD EPYC).", "HSE06-D3(BJ) single point in VASP, 4 runs (8 atoms): 2,134 to 3,017 s each on 32 vCPUs (AMD EPYC, Intel Xeon).", "r²SCAN+rVV10 single points with spin in VASP, 2 runs (8 atoms): 882 to 1,006 s each on 16 vCPUs (AMD EPYC).", "r²SCAN+rVV10 single points of the layers, together and alone, in VASP, 2 runs (8 atoms): 369 to 447 s each on 16 vCPUs (AMD EPYC)."]}